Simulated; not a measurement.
{"formula": "CaMg2Al6O12", "space_group": "P-6", "property": "effective masses", "method": {"name": "r²SCAN without spin–orbit coupling or phonons, as the bare bands' conductivity masses, averaged over each edge's carriers at 300 K", "program": "The DFT code and BoltzTraP2 26.3.1", "known_error": "We have no test on bands as narrow as its holes', whose masses depend strongly on the functional, and whose real carriers often hop as small polarons, while in our tests the electrons' masses of 12 semiconductors were 8% off HSE06's."}, "notes": ["A carrier's mass is the harmonic mean over directions.", "The distance to the next band is the least at one k-point, among the states within 0.1 eV of the edge.", "Coordinates of k are in the reciprocal axes of the conventional cell.", "The remaining notes are on the crystal's structure and ground state.", "The gap in r²SCAN is typically 20 to 30% too narrow, by our tests."], "values": {"electron_mass_mₑ": 1.3, "electron_masses_by_direction_mₑ": {"in the ab plane": 22, "along c": 0.45}, "electron_density_of_states_mass_mₑ": 3.1, "effective_density_of_conduction_states_at_300_K_per_cm3": 1.4e+20, "conduction_bottom_at": "Γ", "distance_to_the_next_conduction_band_eV": 2.89, "hole_mass_mₑ": 7.2, "hole_masses_by_direction_mₑ": {"in the ab plane": 9.5, "along c": 4.8}, "hole_density_of_states_mass_mₑ": 14, "effective_density_of_valence_states_at_300_K_per_cm3": 1.3e+21, "valence_top_at": "near k = (0, 0, 0.1)", "distance_to_the_next_valence_band_eV": 0.0}, "structure": {"cell": {"a": 8.752, "c": 2.8}, "sites": [["Ca", "1a", 0, 0, 0], ["Mg", "1c", "1/3", "2/3", 0], ["Mg", "1f", "2/3", "1/3", 0.5], ["Al", "3j", 0.0131, 0.3564, 0], ["Al", "3k", 0.3558, 0.3463, 0.5], ["O", "3j", 0.1088, 0.7982, 0], ["O", "3j", 0.5336, 0.4019, 0], ["O", "3k", 0.1297, 0.5303, 0.5], ["O", "3k", 0.2913, 0.1017, 0.5]], "relaxed_in": "r²SCAN", "starting_structure": "a calculated one from the Alexandria database"}, "ground_state": {"method": "r²SCAN", "program": "dft", "energy_above_hull_meV_per_atom": 65, "magnetic_order": "none"}, "notes_on_the_results": {"notes": ["Two bands meet at the valence top, to within 5 meV."]}, "run_times": {"this_property": ["r²SCAN single point with band energies, 2 runs (21 atoms, 72 k-points): 13 s (bands at 1 k-point) and 26 s (bands at 40 k-points) on 4 vCPUs (AMD EPYC).", "r²SCAN single point with band energies, 4 runs (21 atoms, 72 k-points): from 15 s (bands at 182 k-points) to 25 s (bands at 320 k-points) on 16 vCPUs (AMD EPYC), summing to 74 s.", "BoltzTraP2, band interpolation and Boltzmann transport (21 atoms, 5 bands, 434 irreducible k-points): 7 s on 4 vCPUs (AMD EPYC).", "Together these used 23 vCPU-minutes."]}}